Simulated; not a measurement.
{"material": "amorphous Si₆₀La₁₉Al₁₁B₁₀ oxynitride with 53% N", "family": "silicate glasses and oxynitrides", "design": {"base": "Si", "second": "Al", "second_percent": 11, "third": "La", "third_percent": 19, "fourth": "B", "fourth_percent": 10, "nitrogen": 53}, "nominal_atomic_percent": {"Al": 4.54, "B": 4.13, "La": 7.84, "N": 31.13, "O": 27.6, "Si": 24.76}, "method": "One cell of this glass, which learned potentials quenched from the melt and DFT then relaxed. One cell's values scatter about the glass's. Springs kept the hot anions from pairing. So fast a quench leaves more disorder than a real glass has, and the composition may really crystallise or unmix. VASP then calculated the cells in r²SCAN+rVV10 at one k-point, without spin. A cell counts as relaxed if no force is over 0.15 eV/Å. A learned potential proposes how the ions follow a strain or a field, and directions in which it slides are pinned. That can leave one cell's modulus a fifth too high. The moduli are Voigt's averages, an upper bound. Neighbours are counted within 1.32 times the cation's usual distance to its three nearest anions, and their means are over the cations. The mean bond length averages each kind of bond's median. The formation energy is from the elements' crystals and molecules, whose runs had their own cutoff and k-meshes, with no correction. The electrons' responses are plain r²SCAN's. The spectrum is of independent electrons on a finer mesh, with the empty bands raised by HSE06's shift. Tauc's line is fitted where α is 30,000 to 200,000 per cm, and no gap is given where it ends well below the cells' lowest transitions. The index is at 633 nm, from ε∞ in a finite field, with that spectrum's dispersion.", "check_against_measurements": {"summary": "Against measurements on dense films and bulk glasses of oxides and oxynitrides, this method's mean error, and its root-mean-square error in a change, were: density 1% low and 5% (45 cases); Young's modulus 18% low and 21% (29 cases); index 1% high and 3% (34 cases); dielectric constant κ 3% low and 37% (76 cases); Tauc gap 13% low and 23% (31 cases, and 1 with no value). Over amorphous materials of all sorts, they were 1% high and 2% for 50 bond lengths, and 1% high and 13% for 53 coordination numbers. No formation energy or thermal conductivity was compared.", "properties": {"density": {"bar": "met", "least_change_taken_as_resolved": "12%"}, "Young's modulus": {"bar": "missed, with an error in a change of 21% (23% among films), against a bar of 11% and 64% for predicting no change", "least_change_taken_as_resolved": "26%"}, "refractive index": {"bar": "missed, with an error in a change of 4.1% among films, against a bar of 3.5% and 19% for predicting no change", "least_change_taken_as_resolved": "7%"}, "dielectric constant κ": {"bar": "missed, with an error in a change of 37% (45% among films), against a bar of 15% and 90% for predicting no change", "least_change_taken_as_resolved": "45%"}, "Tauc gap": {"bar": "missed, with an error in a change of 23%, against a bar of 9% and 39% for predicting no change", "least_change_taken_as_resolved": "26%"}, "mean bond length": {"bar": "missed, with an error in a change of 2.7% among films, against a bar of 2% and 22% for predicting no change", "least_change_taken_as_resolved": "4%"}, "mean coordination number": {"bar": "missed, with an error in a change of 13% (15% among films), against a bar of 10% and 69% for predicting no change", "least_change_taken_as_resolved": "17%"}}}, "atoms_in_the_cell": {"Al": 5, "B": 4, "La": 8, "N": 31, "O": 27, "Si": 24}, "density_g_per_cm3": 3.754, "youngs_modulus_gpa": 127.312, "mean_coordination": 4.488, "mean_bond_length_angstrom": 1.964, "formation_energy_ev_per_atom": -2.071, "bulk_modulus_gpa": 102.14, "shear_modulus_gpa": 49.259, "failures": [], "structure_from_the_learned_potential": {"cubic_cell_side_angstrom": 10.8, "positions_angstrom": {"Al": [[5.798, 4.485, 2.319], [1.116, 3.228, 6.896], [9.209, 7.825, 8.397], [10.271, 7.319, 3.042], [4.311, 5.707, 8.235]], "B": [[5.541, 2.667, 10.237], [6.638, 3.885, 6.73], [4.483, 7.608, 6.13], [9.087, 10.522, 5.082]], "La": [[0.636, 7.138, 10.365], [9.577, 0.436, 1.502], [7.528, 7.235, 5.393], [7.964, 2.964, 4.147], [0.283, 10.655, 8.142], [2.517, 2.543, 0.501], [4.72, 10.775, 9.64], [1.575, 7.101, 6.371]], "N": [[0.617, 3.185, 8.876], [3.293, 6.82, 2.078], [9.986, 4.076, 3.511], [1.018, 8.444, 3.391], [5.936, 6.126, 3.221], [8.615, 7.604, 2.272], [10.481, 4.34, 6.34], [1.352, 0.474, 1.712], [3.424, 9.632, 2.695], [2.135, 3.069, 5.24], [5.86, 8.722, 9.113], [3.785, 7.303, 4.921], [2.931, 4.184, 7.973], [9.43, 2.828, 0.141], [4.99, 1.991, 0.528], [6.708, 7.315, 0.661], [9.155, 0.582, 6.186], [2.092, 0.282, 4.519], [6.513, 0.112, 7.524], [5.406, 4.374, 7.308], [5.829, 0.198, 2.285], [6.222, 8.78, 3.121], [1.714, 3.73, 2.424], [6.868, 2.379, 6.575], [7.68, 4.698, 6.148], [4.119, 1.695, 6.558], [2.422, 0.194, 9.87], [4.345, 6.482, 10.034], [2.113, 4.997, 10.673], [5.726, 8.295, 6.351], [7.526, 4.112, 1.875]], "O": [[8.01, 9.668, 4.744], [6.779, 3.255, 10.103], [1.361, 5.404, 4.493], [8.935, 4.24, 8.633], [3.557, 1.614, 2.671], [1.888, 8.713, 0.783], [9.963, 6.566, 4.656], [9.132, 6.484, 7.316], [9.017, 1.63, 8.525], [5.695, 2.879, 3.163], [8.093, 8.798, 7.518], [1.046, 5.925, 8.45], [8.225, 9.728, 0.534], [9.072, 7.475, 10.145], [1.488, 1.432, 6.935], [0.072, 8.353, 8.376], [5.882, 0.389, 4.847], [0.924, 9.294, 6.094], [10.197, 10.362, 4.199], [4.76, 8.996, 0.59], [4.456, 4.547, 1.176], [10.785, 10.1, 10.55], [3.827, 4.793, 3.847], [0.129, 6.07, 1.858], [3.781, 7.095, 7.299], [4.754, 2.46, 9.071], [8.035, 0.799, 3.262]], "Si": [[2.353, 4.12, 3.969], [3.531, 5.741, 0.586], [0.894, 9.792, 4.562], [6.852, 10.43, 3.674], [4.215, 6.397, 3.594], [9.049, 4.88, 7.14], [5.145, 1.701, 2.19], [7.916, 3.459, 0.477], [2.58, 0.318, 2.884], [5.71, 1.077, 6.292], [8.001, 1.16, 7.257], [4.261, 3.143, 7.624], [8.233, 8.129, 0.609], [5.442, 7.775, 10.406], [9.759, 2.974, 9.267], [0.281, 4.529, 2.345], [6.487, 9.122, 7.63], [6.844, 7.347, 2.385], [2.406, 8.303, 2.336], [10.554, 5.011, 4.79], [5.02, 9.532, 2.141], [1.671, 4.559, 9.083], [2.545, 1.498, 5.672], [1.516, 10.315, 0.29]]}}, "structure_relaxed_by_dft": {"cubic_cell_side_angstrom": 10.777, "positions_angstrom": {"Al": [[5.783, 4.467, 2.327], [1.1, 3.212, 6.877], [9.199, 7.799, 8.37], [10.25, 7.297, 3.024], [4.277, 5.71, 8.218]], "B": [[5.546, 2.677, 10.228], [6.61, 3.906, 6.722], [4.466, 7.6, 6.122], [9.068, 10.537, 5.059]], "La": [[0.656, 7.145, 10.333], [9.556, 0.418, 1.511], [7.527, 7.234, 5.364], [7.957, 2.942, 4.177], [0.253, 10.64, 8.115], [2.536, 2.539, 0.484], [4.73, 10.765, 9.629], [1.534, 7.07, 6.354]], "N": [[0.608, 3.166, 8.845], [3.287, 6.797, 2.085], [9.967, 4.05, 3.478], [1.007, 8.43, 3.377], [5.922, 6.104, 3.221], [8.597, 7.575, 2.256], [10.447, 4.312, 6.307], [1.36, 0.478, 1.7], [3.419, 9.613, 2.699], [2.125, 3.058, 5.233], [5.86, 8.701, 9.1], [3.763, 7.272, 4.923], [2.919, 4.182, 7.958], [9.441, 2.862, 0.157], [5.01, 1.974, 0.528], [6.688, 7.281, 0.655], [9.127, 0.633, 6.158], [2.084, 0.28, 4.508], [6.504, 0.107, 7.512], [5.383, 4.392, 7.294], [5.822, 0.188, 2.299], [6.224, 8.751, 3.126], [1.711, 3.722, 2.398], [6.837, 2.39, 6.593], [7.652, 4.703, 6.119], [4.104, 1.69, 6.56], [2.445, 0.193, 9.845], [4.31, 6.473, 10.016], [2.094, 4.979, 10.653], [5.715, 8.275, 6.338], [7.519, 4.136, 1.895]], "O": [[8.004, 9.652, 4.747], [6.786, 3.265, 10.101], [1.36, 5.383, 4.475], [8.9, 4.217, 8.592], [3.562, 1.621, 2.663], [1.898, 8.697, 0.782], [9.941, 6.539, 4.634], [9.123, 6.475, 7.28], [8.982, 1.607, 8.54], [5.709, 2.864, 3.173], [8.091, 8.788, 7.503], [1.029, 5.904, 8.424], [8.204, 9.697, 0.516], [9.052, 7.436, 10.108], [1.482, 1.419, 6.926], [0.084, 8.331, 8.35], [5.871, 0.39, 4.85], [0.889, 9.271, 6.074], [10.177, 10.375, 4.17], [4.753, 8.969, 0.598], [4.448, 4.523, 1.168], [10.77, 10.069, 10.522], [3.828, 4.758, 3.839], [0.124, 6.057, 1.825], [3.743, 7.111, 7.297], [4.741, 2.479, 9.071], [8.026, 0.793, 3.265]], "Si": [[2.346, 4.091, 3.948], [3.51, 5.722, 0.594], [0.884, 9.775, 4.541], [6.836, 10.396, 3.676], [4.206, 6.367, 3.599], [9.025, 4.871, 7.104], [5.156, 1.693, 2.189], [7.925, 3.499, 0.495], [2.582, 0.325, 2.877], [5.691, 1.08, 6.293], [7.973, 1.169, 7.249], [4.249, 3.145, 7.613], [8.209, 8.092, 0.594], [5.418, 7.751, 10.383], [9.734, 2.968, 9.251], [0.268, 4.504, 2.293], [6.478, 9.099, 7.615], [6.828, 7.314, 2.377], [2.41, 8.281, 2.343], [10.531, 4.979, 4.757], [5.013, 9.504, 2.149], [1.654, 4.54, 9.064], [2.539, 1.49, 5.661], [1.526, 10.297, 0.286]]}}, "run_times": ["melt and quench on the learned potential PET-MAD-S 1.6 (with VASP's single points, to correct its pressure), 6 runs (97 to 102 atoms): 6,629 to 8,364 s each on 4 vCPUs (AMD EPYC).", "r²SCAN+rVV10 relaxation in VASP, 6 runs (97 to 102 atoms): 216 to 596 s each on 16 vCPUs (AMD EPYC, Intel Xeon).", "r²SCAN response to a field in VASP, 4 runs (97 to 102 atoms): 894 to 2,101 s each on 16 vCPUs (AMD EPYC, Intel Xeon).", "r²SCAN+rVV10 force constants in VASP, 4 runs (97 to 102 atoms): 785 to 806 s each on 16 vCPUs (AMD EPYC).", "r²SCAN+rVV10 elastic constants in VASP, 6 runs (97 to 102 atoms): 825 to 1,651 s each on 16 vCPUs (AMD EPYC).", "HSE06 levels in VASP, 4 runs (97 to 102 atoms): 147 to 437 s each on 16 vCPUs (AMD EPYC, Intel Xeon).", "r²SCAN optical spectrum in VASP, 4 runs (97 to 102 atoms): 871 to 1,036 s each on 16 vCPUs (AMD EPYC)."]}